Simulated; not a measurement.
{"formula": "PrNi2In", "space_group": "Pmma", "property": "electric field gradients and quadrupole couplings", "method": {"name": "r²SCAN", "program": "our DFT code", "known_error": "In our tests on 74 crystals, 83 quadrupole couplings of various elements lay typically 10% from the measured ones, and within 25% four times in five, though small ones can be far off."}, "notes": ["The gradients are for atoms at rest. Vzz is the tensor's principal value of largest size. A coupling is the size of eQVzz/h, for the isotope's tabulated quadrupole moment Q (Stone, IAEA, INDC(NDS)-0833, 2021). A site's number counts its element's sites in the structure's order.", "Spin–orbit coupling is left out, which can move the gradients at and beside In. In our tests it moved some heavy elements' by next to nothing, and Bi's in Bi₂Se₃ by over half.", "In our tests on five metals of lanthanides with 4f in the core, each relaxed in both codes, our DFT code's and VASP's gradients at atoms other than the lanthanide and Pt differed by up to a quarter, and small ones and their asymmetries by more.", "Any hyperfine field from the 4f moments of Pr is left out.", "The remaining notes are on the crystal's structure and ground state.", "Pr is calculated as trivalent, with its 4f electrons held in the core, so their moment and levels are left out. Its PAW file is pslibrary's, regenerated with an added f projector that was set by agreement with VASP."], "caution": "Some of these results are doubtful; see the notes after them.", "values": {"sites": {"Pr": {"Vzz_1e21_V_per_m2": null}, "Ni1": {"Vzz_1e21_V_per_m2": 1.62, "asymmetry": 0.45, "isotope": "61Ni", "quadrupole_coupling_size_MHz": 6.36, "highest_NQR_line_MHz": 3.29}, "Ni2": {"Vzz_1e21_V_per_m2": 1.93, "asymmetry": 0.54, "isotope": "61Ni", "quadrupole_coupling_size_MHz": 7.55, "highest_NQR_line_MHz": 3.96}, "In": {"Vzz_1e21_V_per_m2": 5.71, "asymmetry": 0.08, "Vzz_axis": "along a", "isotope": "115In", "quadrupole_coupling_size_MHz": 107, "highest_NQR_line_MHz": 17.8}}}, "structure": {"cell": {"a": 5.208, "b": 4.062, "c": 7.152}, "sites": [["Pr", "2e", 0.25, 0, 0.2763], ["Ni", "2b", 0, 0.5, 0], ["Ni", "2e", 0.25, 0, 0.8964], ["In", "2f", 0.25, 0.5, 0.6637]], "relaxed_in": "r²SCAN", "starting_structure": "a calculated one from the Materials Project"}, "ground_state": {"method": "r²SCAN", "program": "our DFT code", "energy_above_hull_meV_per_atom": 0, "magnetic_order_without_4f_moments": "none"}, "notes_on_the_results": {"notes": ["In 10²¹ V/m², Vzz comes out as +3.25 (asymmetry 0.99) at Pr. That isn't given as a value, since the 4f electrons are frozen as a round shell, which leaves out their own gradient.", "By Löwdin's projections, In's p orbital along the axis of Vzz holds 0.76 electrons, and the two across it 0.81 each on average. These counts move charge from anions to cations, so they compare only between sites with like neighbours, and to about 0.03 electron. In our tests an imbalance of under 0.2 electron followed the gradient poorly.", "The gradient at Ni1 and Ni2 is less sure than the known error says. In our repeats of gradients over 0.3 × 10²¹ V/m² that passed our other checks, our DFT code's and VASP's sizes differed by over a quarter at 17 of 48 sites of Ni and 12 of 44 of Ir, against 4% of all others.", "At Ni1 and Ni2, a coarser mesh of k-points may change the gradient by up to a quarter, or by 0.04 × 10²¹ V/m² where it is small.", "Where the asymmetry is near 1, Vzz's sign and axis say little."]}, "run_times": {"this_property": ["Our DFT code, r²SCAN single point with electric field gradients, 2 runs (8 atoms): 21 s (1,260 k-points) and 33 s (2,464 k-points) on 16 vCPUs (AMD EPYC).", "Our DFT code, r²SCAN single point (8 atoms, 560 k-points): 38 s on 4 vCPUs (AMD EPYC).", "Together these used 17 vCPU-minutes."]}}